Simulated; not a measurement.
{"step": "Mo(NH2)I2* + H* → Mo(NH2)I* + HI*", "face": "β-Mo₂N(001)", "about": "Part of a network of reactions for the thermal atomic layer deposition of Mo2N on itself. The slab was cut from the crystal at rev-vdW-DF2's lattice (a = 4.244, c = 7.987 Å), and is 10.3 Å thick, with its lowest 67% of atoms held and Mo and N outermost. In rev-vdW-DF2 it had the lowest surface energy of 12 endings with the film's own formula, of 8 low-index faces that aren't polar, each in its smallest cell. In rev-vdW-DF2's tests of this slab with Cl, CO and an adatom, a finer k-mesh than the energies' moved an energy of adsorption by up to 0.03 eV (1.3%), a wider cell (where the site was the same) by 0.01 eV (0.4%), and more held layers by 0.01 eV (0.6%), where the percentages are of those energies' mean size. In rev-vdW-DF2 3.5% of the bulk crystal's phonon modes are imaginary, down to 125i cm⁻¹, so it may distort, though this slab didn't. By that functional's static energies this ending would take up more N wherever the film is stable, so a lone fragment here binds to a face that would probably be partly covered. Vibrations are taken on a rigid slab, so by the reduced mass the stretch of a bond to one of its N, other than H's, can be a quarter or more too low. The film is taken to be this form of the crystal, though it may grow in another, or be amorphous.", "method": "Plane-wave PAW DFT in our DFT code. rev-vdW-DF2 made the structures and vibrations, from starts that learned potentials proposed, and r²SCAN+rVV10, optB88-vdW and RPBE are single points on those structures. optB88-vdW is close kin to rev-vdW-DF2, so their agreement shows little, and RPBE has no dispersion, so it binds large fragments too weakly. A star marks what is adsorbed. Each fragment is alone in its cell on a clean face, where a film that grows is crowded and rough. Energies are electronic, with no zero-point energy unless they say so. The slab is Mo72N36, with its lowest 72 atoms held, in a cell of 1.08 nm² by 25 Å, with a dipole correction. Its k-mesh is 2×2 shifted for structures and 3×3 shifted for energies, which are extrapolated from a Gaussian smearing of 0.2 eV. Each energy had a search for lower electronic states. rev-vdW-DF2's also tested for a magnet, and the other methods have spin only where it found one. Wavenumbers are with the slab held still, so by the reduced mass the stretch of a bond to one of its atoms is too low, by up to about half where that atom is much the lighter. Reactants and products are each at their lowest found, and apart, from runs that aren't among those timed here. Atoms count as bonded within 1.22 times the sum of their covalent radii plus 0.1 Å, and hollows of different stacking aren't told apart.", "search": "The learned potential PET-MAD began 36 scans and 80 guesses with the bonds half made, and refined the lowest. A second search began from a low pose of Mo(NH2)I2* that DFT had relaxed. DFT tried 1 of the lowest paths, and a lower one may exist. Moves between sites and conformers are taken to be faster than the step. One calculator jumped between all these structures, which is the likely cause of any warning on its trajectory's energy.", "known_errors": ["Against 15 barriers of small molecules on Ru, Rh, Ir and NiAl, derived from measurements (three are those of functionals that match molecular beams, one of them RPBE), the mean absolute error was 0.41 eV (46% of the mean size) in rev-vdW-DF2, 0.50 (55%) in r²SCAN+rVV10, 0.35 (39%) in optB88-vdW and 0.16 (18%) in RPBE. On average rev-vdW-DF2 put the 7 from the gas 0.56 eV (77%) too low, the 5 splittings on the surface 0.29 eV (31%) too low and the 3 recombinations 0.28 eV (22%) too high. In rev-vdW-DF2, 29 differences between them of over 0.2 eV (0.87 on average) were 58% off, and 86% had the right sign. So rev-vdW-DF2 missed our pass mark (0.2 eV and 25%, with differences under 50% off and 85% right in sign). RPBE met it. Trends between faces are barely tested. No measured case had a halogen, a precursor or a large ligand, or was on Mo or a silicide.", "In all 26 whole reactions that were checked against tabulated enthalpies (of metal halides, carbonyls and RuO₄), all four methods put the way from the gaseous precursor to the film too far uphill, by a mean 1.6 to 1.9 eV a molecule (47% to 57% of the mean size). Their spread doesn't show this error, and how it's shared among the steps is unknown.", "A random 162 steps were searched again on PET-MAD alone, about three times as hard and from another seed. In rev-vdW-DF2 its top was over 0.1 eV lower (about 14% of a typical barrier) in 24, and that much higher in 11. Only 10 of the lower ones were converged saddles that lead to the products, and those were at most 0.5 eV lower.", "As a test of the program alone, VASP made r²SCAN+rVV10 single points on the same structures for 1099 steps of smaller fragments without spin. Its barriers differed from our DFT code's by a mean 0.004 eV (0.6% of their mean size), and by at most 0.03."], "outcome": "On the lowest proposed path DFT found no saddle, and its products relaxed straight back to the reactants. The path may rise further, so the barrier is a lower bound for it. The top is no stationary point: DFT relaxed it with its reacting coordinates held where PET-MAD's path was highest, and with springs on any other bond within the adsorbate that was about to part.", "top_above_the_reactants_eV": {"rev-vdW-DF2": 1.94, "r²SCAN+rVV10": 1.99, "optB88-vdW": 1.89, "RPBE": 1.77, "range": "0.22 eV, 12% of their mean size (0.10 eV without RPBE)"}, "reaction_energy_eV": {"rev-vdW-DF2": 1.87, "r²SCAN+rVV10": 2.11, "optB88-vdW": 1.82, "RPBE": 1.61, "range": "0.50 eV, 27% of their mean size (0.29 eV without RPBE)", "signs": "agree"}, "rates": {"about": "By transition-state theory, at kT/h over the highest in free energy of the top and the two sides, with no tunnelling, diffusion or count of equivalent paths. Where two fragments meet, a constant is per site, and is to be multiplied by both coverages. The adsorbate's atoms vibrate harmonically on a rigid slab, with imaginary modes and those under 50 cm⁻¹ raised to that, which understates the entropy of what is loosely bound.", "°C": [200, 300, 400], "forward": {"rev-vdW-DF2_zero_point_change_to_the_top_eV": -0.01, "rev-vdW-DF2_prefactor_over_the_top_at_300_°C_per_s": "2.6e+13", "log10_rate_constant_per_s": {"rev-vdW-DF2": [-7.2, -3.5, -1.0], "r²SCAN+rVV10": [-8.7, -4.7, -1.8], "optB88-vdW": [-6.7, -3.1, -0.6], "RPBE": [-5.3, -2.0, 0.3], "range": [3.4, 2.7, 2.1], "range_without_RPBE": [2.0, 1.6, 1.2]}}, "backward": {"rev-vdW-DF2_zero_point_change_to_the_top_eV": 0.0, "rev-vdW-DF2_prefactor_over_the_top_at_300_°C_per_s": "5.1e+12", "log10_rate_constant_per_s": {"rev-vdW-DF2": [12.0, 12.1, 12.2], "r²SCAN+rVV10": [13.0, 13.1, 13.1], "optB88-vdW": [11.9, 12.1, 12.2], "RPBE": [11.0, 11.3, 11.5], "range": [2.0, 1.8, 1.6], "range_without_RPBE": [1.1, 1.0, 0.9]}}}, "in_rev-vdW-DF2": {"apart": {"Mo(NH2)I2*": "Mo to 3 Mo and 1 N; I to 2 Mo; I to 1 Mo; N to 1 Mo", "H*": "H to 4 Mo", "Mo(NH2)I*": "Mo to 4 Mo; I to 1 Mo; N to 1 Mo", "HI*": "I to 2 Mo"}, "along_the_path": {"before": {"eV_against_the_top_on_the_structures_mesh": -1.9, "parting_Mo1–I3_Å": 3.0, "forming_I3–H7_Å": 3.73, "bonded": "Mo to 3 Mo and 1 N; I to 2 Mo; I to 1 Mo; N to 1 Mo; H to 3 Mo"}, "top": {"eV_against_the_top_on_the_structures_mesh": 0.0, "parting_Mo1–I3_Å": 4.81, "forming_I3–H7_Å": 1.7, "bonded": "Mo to 3 Mo and 1 N; I to 2 Mo; I to 1 Mo; N to 1 Mo; H to 1 Mo"}}, "at_the_top": {"bonds_to_the_slab_Å": {"Mo1–N(s)": [2.07], "Mo1–Mo(s)": [2.25, 2.78, 3.11], "I2–Mo(s)": [2.97, 3.04], "I3–Mo(s)": [2.94], "N4–Mo(s)": [2.19], "H7–Mo(s)": [1.99]}, "own_bonds_Å": {"Mo1–I2": 2.82, "Mo1–N4": 2.16, "N4–H5": 1.02, "N4–H6": 1.03, "I3–H7": 1.7}, "bader_charge_e": -0.61, "bader_charges_e": {"Mo1": 0.69, "I2": -0.43, "I3": -0.19, "N4": -1.19, "H5": 0.35, "H6": 0.35, "H7": -0.18}, "work_function_eV": {"clean": 4.15, "with_it": 3.88}, "d_band_centre_of_the_bonded_atoms_when_clean_eV": -0.32, "largest_move_of_a_slab_atom_Å": 0.3, "wavenumbers_cm-1": "484i 53i 47 50 73 74 81 131 154 195 252 368 463 544 571 714 741 1446 1487 3336 3415", "structure_Å": "Mo1 0.00 0.00 1.51; I2 -2.69 -0.50 2.21; I3 -1.19 4.53 2.62; N4 1.96 0.79 1.95; H5 2.59 0.14 2.43; H6 1.97 1.67 2.48; H7 -1.91 4.79 1.10; Mo(s) -0.66 1.08 -0.35; N(s) 1.09 -0.75 -0.07; Mo(s) 2.40 1.01 -0.19; Mo(s) -0.61 -2.07 -0.24; Mo(s) -3.54 -1.99 -0.30; Mo(s) -3.63 0.88 -0.25; Mo(s) -0.62 4.07 -0.23"}}, "notes": ["In r²SCAN+rVV10 the top lies below the reactants or the products, so the barrier is only the rise to the higher of those."], "doubts": ["Some of these results are doubtful; see the notes after them."], "notes_on_the_results": {"doubts": ["Mo(NH2)I2* had the program's warning on its electronic state: density in vacuum.", "Mo(NH2)I* had the program's warning on its electronic state: density in vacuum.", "The top had the program's warning on its electronic state: density in vacuum."]}, "run_times": ["a search for a fragment's poses with the learned potential PET-MAD (114 atoms): 541 s on 16 vCPUs (Intel Xeon).", "a search for a step's saddles with the learned potential PET-MAD, 2 runs (115 atoms): 2,994 to 3,130 s each on 16 vCPUs (AMD EPYC, Intel Xeon).", "rev-vdW-DF2 search for a saddle and its ends in our DFT code, with the learned potential PET-MAD choosing the steps, 2 runs (115 atoms): 2,429 to 3,062 s each on 16 vCPUs (Intel Xeon).", "rev-vdW-DF2 relaxation of a slab in our DFT code (108 atoms): 56 s on 16 vCPUs (AMD EPYC).", "rev-vdW-DF2 single point on a slab in our DFT code, with a search for lower electronic states, 3 runs (108 to 115 atoms): 35 to 1,020 s each on 16 vCPUs (AMD EPYC, Intel Xeon).", "r²SCAN+rVV10 single point on a slab in our DFT code, with a search for lower electronic states, 2 runs (108 to 115 atoms): 332 to 333 s each on 16 vCPUs (AMD EPYC, Intel Xeon).", "optB88-vdW single point on a slab in our DFT code, with a search for lower electronic states, 2 runs (108 to 115 atoms): 247 s each on 16 vCPUs (Intel Xeon).", "RPBE single point on a slab in our DFT code, with a search for lower electronic states, 2 runs (108 to 115 atoms): 111 to 180 s each on 16 vCPUs (Intel Xeon).", "rev-vdW-DF2 relaxation of a held top in our DFT code, with the learned potential PET-MAD choosing the steps (115 atoms): 287 s on 16 vCPUs (Intel Xeon).", "rev-vdW-DF2 force constants of an adsorbate by finite differences in our DFT code, 2 runs (115 atoms): 411 to 518 s each on 16 vCPUs (AMD EPYC)."]}